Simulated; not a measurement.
{"formula": "K2AgMnBr6", "space_group": "P2_1/c", "property": "magnetic ordering temperature, exchange couplings and magnons", "method": {"name": "r²SCAN linear response, with a classical Monte Carlo", "program": "The DFT code and UppASD 6.0.2"}, "notes": ["The spins are turned slightly, with all the electrons free to relax, and the energy is mapped on E = −Σ J e·e over pairs of unit vectors, so a positive J favours parallel spins.", "The response leaves out the U with which the crystal was relaxed.", "The Curie–Weiss temperature is much rougher than an ordering temperature, and can have the wrong sign where couplings compete.", "A coupling's neighbours are the number of such pairs that an atom of its first site has, on average.", "The remaining notes are on the crystal's structure and ground state.", "r²SCAN+U+rVV10 can choose the wrong magnetic order, or give one to a crystal that really has none."], "caution": "Some of these results are doubtful; see the notes after them.", "structure": {"cell": {"a": 7.191, "b": 7.574, "c": 12.693, "beta": 124.15}, "sites": [["K", "4e", 0.2239, 0.0756, 0.7503], ["Ag", "2a", 0, 0, 0], ["Mn", "2d", 0.5, 0, 0.5], ["Br", "4e", 0.1684, 0.1891, 0.4628], ["Br", "4e", 0.2706, 0.7016, 0.4649], ["Br", "4e", 0.3323, 0.4996, 0.7577]], "relaxed_in": "r²SCAN+U+rVV10 (U = 1.7 eV on Mn)", "starting_structure": "a calculated one from the Alexandria database"}, "values": {"curie_temperature_K": 312, "mean_field_temperature_K": 374, "curie_weiss_temperature_K": 374, "model_keeps_the_order": true, "magnon_bandwidth_meV": 59, "spin_wave_stiffness_meV_Å2": 553, "exchange_stiffness_pJ_per_m": 3.1, "mean_spins_with_what_they_induce_μB": {"Mn": 4.0}, "chief_couplings": [{"pair": "Mn–Mn", "distance_Å": 7.19, "neighbours": 2, "J_meV": 6.37}, {"pair": "Mn–Mn", "distance_Å": 7.39, "neighbours": 4, "J_meV": 6.22}, {"pair": "Mn–Mn", "distance_Å": 7.42, "neighbours": 4, "J_meV": 6.22}, {"pair": "Mn–Mn", "distance_Å": 7.57, "neighbours": 2, "J_meV": 6.79}, {"pair": "Mn–Mn", "distance_Å": 10.44, "neighbours": 2, "J_meV": 3.68}, {"pair": "Mn–Mn", "distance_Å": 10.44, "neighbours": 2, "J_meV": 2.11}, {"pair": "Mn–Mn", "distance_Å": 10.5, "neighbours": 2, "J_meV": 3.63}]}, "ground_state": {"method": "r²SCAN+U+rVV10", "program": "dft", "energy_above_hull_meV_per_atom": 16, "magnetic_order": "ferromagnetic"}, "notes_on_the_results": {"notes": ["An oxide or a halide without a gap is often a false metal, whose couplings can be far from the real crystal's.", "In this calculation it is a metal. The moment on Ag (0.13 μB) counts as induced, and not as a spin. Induced moments are by Hirshfeld's partitioning.", "All of one atom's couplings add up to: Mn +96.7 meV. The model fades them out between 12 and 24 Å, and each sum is of the faded ones, though the chief couplings are given whole.", "In the model this order is stable against every small turn, so no spiral, canting or other order lies lower.", "The magnons are from linear spin-wave theory without anisotropy. The higher magnons would be broadened by the electrons' spin flips.", "The response is on a k-mesh of 192 points, with a smearing of 0.1 eV.", "A metal's distant couplings converge slowly. In our test on 142 metals of up to 16 atoms, by the force theorem, a k-mesh 1.5 times as fine, with the couplings faded out by 36 Å, changed the mean-field temperature by a median 1%. It changed those stiffnesses and magnon speeds that we would give as values by a median 3%, and one in ten by over 14%, and it reversed the order's stability against small turns in 9 of the metals.", "The remaining notes are on the crystal's structure and ground state.", "The crystal comes out as a metal with its U, which suits insulators: a U favours moments, and an order of charges or orbitals that would open a gap can be missed."]}, "run_times": {"this_property": ["r²SCAN single point (20 atoms, 36 k-points, spin-polarised, light settings): 27 s on 16 vCPUs (Intel Xeon).", "r²SCAN single point with exchange couplings (20 atoms, 192 k-points, spin-polarised): 4.2 min on 16 vCPUs (Intel Xeon).", "UppASD, classical Heisenberg Monte Carlo temperature scan with the model's ground state and spin waves (2 spins and 202 couplings per cell, supercells of some thousands of spins): 2.4 min on 2 vCPUs (AMD EPYC).", "Together these used 79 vCPU-minutes."]}}